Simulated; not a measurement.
{"material": "amorphous SiO₂/largely crystalline HfO₂ with an oxide layer of Ce, at 3.6×10¹⁴ cations/cm²", "family": "thinner and thicker dipole layers between amorphous silica and largely crystalline hafnia", "design": {"dopant": "Ce", "codopant": null, "share": 50, "cations": 4}, "added_cations_1e14_per_cm2": {"Ce": 3.63}, "method": "Learned potentials made this structure. NEP89 quenched the two films, and PET-MAD relaxed them, and then, with every mass set to 25 u, melted the middle of the stack at 5000 K, held it at 3200 K for 4.5 ps, cooled it to 1400 K in 9 ps and then to 100 K, and relaxed it. r²SCAN at 500 eV (PAW, Γ point, dipole correction) then relaxed it for up to 12 steps, towards 0.12 eV/Å. Atoms tagged 0 stayed where the potentials put them, and those tagged 2 moved as one body. The undoped stacks' and crystalline oxides' values were calculated beforehand in the DFT code, with the same PAW files. A threshold shift is the vacuum step of a blank, which is the same stack with a layer of HfO₂, less this stack's. The blank's layer has as many cations as this one. What HSE06 adds to the blank is taken from a blank with eight. No cell was tested for whether bonds still join the silica to the hafnia.", "check_against_measurements": "At this dose the method failed its check. With La, Al and Y, mean shifts from the blank were 0.165 V off, where predicting no shift gives 0.166, though the three came out in the measured order. From the stack with no layer, which wasn't the check's zero, they were 0.05 V off. The measured values were interpolated or scaled from other doses, and the other elements and quantities are unchecked at this one. No measured shift was compared for Ce.", "limits": "There is no silicon channel, gate metal or fixed charge, and the layer was put at the interface by hand. The potentials have no explicit long-range electrostatics. PET-MAD's energies favour large dipoles more than r²SCAN's do, so it probably exaggerates differences between layers. The slab's free faces can set its gap. The melt's height is fixed by an assumed volume for each oxide, which the added thickness mostly repeats.", "note": "This is one small glass. Its step scatters from glass to glass by 0.6 to 1.2 V, depending on the layer, so only the mean of many is a prediction. A state's shares are as the DFT code divides it among the atoms, and another division would give other shares.", "zero_of_the_shifts": "The blank only adds HfO₂ to HfO₂, which should shift nothing, yet its vacuum step lies 0.21 ± 0.05 V from that of the stack with no layer, for an unknown cause. So the zero of these shifts is unsure by about that much, and those from the blank were mostly more negative than the measured ones.", "threshold_shift_of_all_cells_V": {"mean": -0.343, "standard_error": 0.061, "cells": 125, "mean_from_the_stack_with_no_layer": -0.133}, "r2SCAN": {"vacuum_step_hafnia_less_silica_eV": -1.281, "slab_gap_eV": 1.552, "highest_filled_state_shares": {"Si": 0.0, "O": 0.95, "Hf": 0.05, "Ce": 0.0}, "lowest_empty_state_shares": {"Si": 0.0, "O": 0.04, "Hf": 0.0, "Ce": 0.96}, "threshold_shift_V": -0.278, "largest_force_left_eV_per_angstrom": 0.116, "dopants": {"Ce": {"effective_coordination_number": 5.0, "oxygen_bond_angstrom": 2.257, "share_of_its_oxygens_on_Si": 0.35, "share_of_its_oxygens_on_Hf": 0.71}}, "Si_O_Si_bridges": 41, "oxygens_on_one_Si": 14, "O_O_bonds": 0}, "structure_from_the_learned_potentials": {"cell_angstrom": [10.5, 10.5, 28.0], "elements": "Si O Si O Si O Si Si O O O Si O Si O O O Si O O O O Si O Si O O O O Si O O O O O O Si Si Si Si Si O O O O O Si O O O O O O O O O Si O O O Si Si O O O Si O Si O O Si Si O O Hf Hf O O Hf O Hf O O O O Hf Hf O Hf O Hf O O Hf O O O O O Hf O Hf O O O O Hf O O O O Hf O O Hf O O Hf Hf O O Hf O Hf Hf O Hf O O O Hf O O O Hf O O O O O O Hf Hf O O O O O Ce Ce O Ce Ce O O O", "tags": "010100001111110111111101100110010010111010000111100000100001010011010010121221122121122112221112211121211111221211112211122212121221221222121222111111111111", "positions_angstrom": [[3.743, 9.258, 7.306], [5.396, 3.467, 11.082], [0.996, 9.025, 6.464], [3.731, 1.437, 10.75], [5.669, 6.847, 7.472], [3.729, 0.395, 7.519], [1.188, 6.043, 6.145], [9.689, 3.949, 5.913], [7.883, 7.629, 10.854], [0.068, 3.933, 15.397], [9.458, 1.658, 13.395], [8.739, 0.909, 9.332], [1.347, 7.571, 10.182], [1.248, 4.302, 11.071], [6.398, 7.084, 8.897], [0.264, 6.419, 14.32], [3.962, 10.053, 12.515], [6.778, 6.101, 14.211], [0.28, 4.405, 9.795], [8.891, 9.884, 9.896], [7.594, 7.505, 13.921], [1.808, 0.922, 12.678], [3.985, 4.706, 6.266], [7.898, 9.826, 12.313], [4.059, 10.104, 14.164], [5.349, 4.508, 5.34], [6.988, 3.467, 7.174], [9.036, 1.865, 10.603], [0.336, 3.288, 11.99], [10.188, 5.199, 8.579], [9.614, 4.097, 7.541], [10.107, 8.331, 11.871], [8.946, 6.193, 8.863], [3.477, 3.138, 6.504], [1.158, 5.737, 11.826], [4.702, 2.614, 8.586], [6.658, 4.296, 11.719], [0.41, 7.894, 18.057], [4.14, 2.887, 10.189], [4.295, 1.884, 7.202], [9.367, 2.535, 12.032], [2.595, 9.152, 6.156], [4.532, 5.652, 7.516], [8.241, 4.316, 5.208], [0.747, 9.041, 8.075], [2.757, 3.808, 10.542], [0.98, 7.374, 11.755], [6.153, 5.282, 12.93], [4.323, 1.212, 19.201], [8.18, 1.117, 6.17], [0.695, 7.567, 5.797], [9.844, 1.242, 8.179], [0.072, 10.287, 5.976], [0.232, 5.026, 5.327], [1.977, 10.061, 10.453], [2.716, 5.594, 5.741], [6.854, 4.629, 6.022], [5.634, 1.477, 6.389], [7.288, 1.22, 8.58], [7.955, 3.439, 12.341], [9.772, 1.103, 6.528], [8.708, 8.953, 11.242], [5.046, 8.304, 6.969], [3.22, 8.6, 8.699], [7.251, 5.128, 10.483], [7.632, 6.506, 9.754], [6.85, 6.189, 6.532], [1.772, 8.873, 9.356], [0.929, 5.877, 7.756], [10.278, 2.436, 5.729], [2.874, 0.352, 11.584], [7.044, 1.832, 7.084], [9.412, 9.177, 14.565], [2.983, 2.925, 20.779], [5.578, 1.4, 16.381], [1.734, 6.417, 22.366], [5.837, 4.671, 22.79], [9.411, 4.632, 19.121], [8.09, 9.766, 18.224], [0.587, 4.668, 22.792], [1.734, 2.919, 22.366], [6.96, 0.966, 18.097], [8.232, 2.918, 20.78], [6.801, 4.567, 18.783], [6.823, 7.844, 18.296], [9.646, 8.167, 21.262], [6.984, 2.92, 22.366], [5.378, 9.188, 14.603], [3.358, 9.926, 18.661], [0.59, 8.168, 22.786], [4.396, 8.171, 21.261], [5.511, 9.921, 20.976], [3.652, 7.33, 16.777], [5.547, 8.153, 16.631], [1.737, 8.671, 18.524], [0.589, 1.17, 22.789], [8.231, 6.422, 20.779], [1.278, 3.202, 17.963], [2.852, 4.757, 14.108], [9.281, 7.162, 15.217], [3.03, 4.673, 22.738], [7.887, 6.145, 18.732], [0.26, 6.416, 20.976], [7.402, 9.124, 16.318], [4.198, 8.081, 19.169], [1.964, 0.878, 18.436], [0.209, 1.308, 17.632], [9.539, 8.158, 18.967], [0.262, 2.92, 20.975], [2.981, 9.919, 20.778], [0.92, 6.363, 18.475], [9.647, 4.667, 21.263], [3.791, 4.716, 19.029], [6.828, 3.028, 16.576], [7.836, 2.828, 18.587], [3.97, 2.653, 16.824], [8.281, 1.173, 22.737], [1.733, 9.918, 22.363], [0.111, 4.733, 17.322], [4.749, 10.022, 17.147], [0.36, 7.888, 16.438], [9.647, 1.17, 21.262], [5.839, 1.169, 22.791], [6.983, 6.42, 22.365], [7.435, 9.682, 14.241], [3.031, 8.169, 22.736], [2.983, 6.497, 18.505], [3.031, 1.171, 22.731], [9.352, 1.259, 19.19], [8.278, 4.671, 22.734], [4.396, 4.671, 21.262], [9.676, 10.179, 17.186], [8.282, 8.17, 22.738], [8.231, 9.921, 20.78], [3.134, 2.791, 18.633], [5.51, 2.92, 20.977], [2.982, 6.42, 20.779], [5.84, 8.172, 22.789], [2.038, 5.259, 16.571], [0.258, 9.918, 20.976], [8.991, 6.113, 17.009], [4.399, 1.17, 21.26], [6.985, 9.92, 22.367], [5.51, 6.422, 20.975], [5.77, 6.51, 15.401], [0.934, 1.323, 15.668], [9.302, 2.873, 17.193], [7.079, 1.052, 14.944], [0.708, 10.272, 14.132], [2.285, 6.785, 14.888], [8.062, 5.228, 14.728], [2.238, 3.236, 15.211], [8.446, 3.018, 15.066], [2.71, 9.473, 14.847], [1.901, 7.984, 12.919], [4.306, 1.111, 14.735]]}, "structure_after_r2SCAN": {"cell_angstrom": [10.5, 10.5, 28.0], "elements": "Si O Si O Si O Si Si O O O Si O Si O O O Si O O O O Si O Si O O O O Si O O O O O O Si Si Si Si Si O O O O O Si O O O O O O O O O Si O O O Si Si O O O Si O Si O O Si Si O O Hf Hf O O Hf O Hf O O O O Hf Hf O Hf O Hf O O Hf O O O O O Hf O Hf O O O O Hf O O O O Hf O O Hf O O Hf Hf O O Hf O Hf Hf O Hf O O O Hf O O O Hf O O O O O O Hf Hf O O O O O Ce Ce O Ce Ce O O O", "tags": "010100001111110111111101100110010010111010000111100000100001010011010010121221122121122112221112211121211111221211112211122212121221221222121222111111111111", "positions_angstrom": [[3.743, 9.258, 7.306], [5.403, 3.286, 11.046], [0.996, 9.025, 6.464], [3.721, 1.311, 10.711], [5.669, 6.847, 7.472], [3.729, 0.395, 7.519], [1.188, 6.043, 6.145], [9.689, 3.949, 5.913], [7.855, 7.511, 10.877], [0.0, 3.515, 15.18], [9.424, 1.507, 13.274], [8.727, 0.83, 9.289], [1.387, 7.483, 10.111], [1.264, 4.196, 11.025], [6.398, 7.084, 8.897], [0.188, 6.075, 14.081], [3.884, 9.795, 12.386], [6.729, 5.816, 14.12], [0.27, 4.37, 9.78], [8.826, 9.783, 9.811], [7.539, 7.206, 13.8], [1.876, 0.853, 12.741], [3.985, 4.706, 6.266], [7.925, 9.704, 12.286], [4.026, 9.774, 14.035], [5.349, 4.508, 5.34], [6.988, 3.467, 7.174], [9.08, 1.749, 10.553], [0.347, 3.189, 11.943], [10.188, 5.199, 8.579], [9.614, 4.097, 7.541], [10.11, 8.245, 11.741], [8.946, 6.193, 8.863], [3.477, 3.138, 6.504], [1.242, 5.643, 11.755], [4.702, 2.614, 8.586], [6.651, 4.15, 11.613], [0.372, 7.414, 17.87], [4.129, 2.772, 10.168], [4.295, 1.884, 7.202], [9.38, 2.437, 11.958], [2.595, 9.152, 6.156], [4.532, 5.652, 7.516], [8.241, 4.316, 5.208], [0.747, 9.041, 8.075], [2.754, 3.684, 10.504], [0.963, 7.256, 11.654], [6.069, 5.075, 12.827], [4.242, 0.774, 18.968], [8.18, 1.117, 6.17], [0.695, 7.567, 5.797], [9.844, 1.242, 8.179], [0.072, 10.287, 5.976], [0.232, 5.026, 5.327], [1.871, 10.011, 10.468], [2.716, 5.594, 5.741], [6.854, 4.629, 6.022], [5.634, 1.477, 6.389], [7.288, 1.22, 8.58], [7.962, 3.326, 12.225], [9.772, 1.103, 6.528], [8.678, 8.856, 11.164], [5.046, 8.304, 6.969], [3.22, 8.6, 8.699], [7.199, 5.024, 10.385], [7.605, 6.434, 9.734], [6.85, 6.189, 6.532], [1.763, 8.837, 9.342], [0.929, 5.877, 7.756], [10.278, 2.436, 5.729], [2.849, 0.257, 11.567], [7.044, 1.832, 7.084], [9.38, 8.827, 14.47], [2.926, 2.46, 20.55], [5.511, 1.034, 16.269], [1.677, 5.952, 22.136], [5.78, 4.206, 22.56], [9.339, 4.154, 18.895], [8.072, 9.38, 18.112], [0.53, 4.202, 22.562], [1.677, 2.454, 22.136], [6.897, 0.559, 17.926], [8.175, 2.453, 20.55], [6.744, 4.17, 18.617], [6.817, 7.445, 18.192], [9.589, 7.702, 21.032], [6.927, 2.454, 22.136], [5.32, 8.828, 14.42], [3.27, 9.491, 18.447], [0.532, 7.702, 22.556], [4.339, 7.706, 21.032], [5.454, 9.456, 20.746], [3.551, 6.882, 16.536], [5.476, 7.766, 16.613], [1.703, 8.154, 18.377], [0.532, 0.704, 22.559], [8.174, 5.957, 20.549], [1.17, 2.741, 17.818], [2.776, 4.29, 13.85], [9.242, 6.78, 15.061], [2.973, 4.207, 22.508], [7.861, 5.722, 18.522], [0.203, 5.95, 20.746], [7.302, 8.762, 16.214], [4.199, 7.623, 18.873], [1.887, 0.404, 18.171], [0.127, 0.854, 17.409], [9.502, 7.659, 18.772], [0.205, 2.454, 20.746], [2.923, 9.453, 20.548], [0.877, 5.869, 18.253], [9.59, 4.202, 21.033], [3.733, 4.256, 18.807], [6.733, 2.67, 16.448], [7.775, 2.431, 18.398], [3.858, 2.253, 16.608], [8.224, 0.708, 22.508], [1.676, 9.452, 22.133], [0.062, 4.257, 17.106], [4.666, 9.624, 16.954], [0.372, 7.415, 16.245], [9.59, 0.705, 21.032], [5.781, 0.704, 22.561], [6.925, 5.955, 22.135], [7.366, 9.331, 14.171], [2.974, 7.704, 22.506], [2.931, 6.034, 18.29], [2.974, 0.706, 22.501], [9.266, 0.778, 18.963], [8.221, 4.205, 22.504], [4.339, 4.205, 21.033], [9.679, 9.662, 17.054], [8.225, 7.705, 22.508], [8.174, 9.456, 20.55], [3.039, 2.35, 18.411], [5.453, 2.455, 20.747], [2.924, 5.955, 20.549], [5.782, 7.707, 22.559], [1.985, 4.772, 16.328], [0.201, 9.453, 20.746], [8.979, 5.677, 16.812], [4.342, 0.704, 21.03], [6.928, 9.454, 22.137], [5.453, 5.956, 20.745], [5.773, 6.167, 15.358], [0.832, 0.888, 15.454], [9.226, 2.417, 16.972], [7.031, 0.705, 14.838], [0.708, 9.803, 13.929], [2.22, 6.287, 14.728], [8.009, 4.918, 14.575], [2.157, 2.692, 14.86], [8.348, 2.675, 14.896], [2.674, 9.199, 14.756], [1.795, 7.867, 12.878], [4.3, 0.782, 14.578]]}, "run_times": ["melt and quench of 2 cells with the learned potential PET-MAD, 64 runs (156 atoms): 2,606 to 5,207 s each on 4 vCPUs (AMD EPYC, Intel Xeon).", "r²SCAN relaxation, 128 runs (156 atoms): 310 to 4,120 s each on 16 vCPUs (AMD EPYC, Intel Xeon).", "HSE06 single point, 4 runs (156 atoms): 414 to 1,351 s each on 16 vCPUs (AMD EPYC)."]}